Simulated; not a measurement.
{"formula": "Ag2Te4O11", "space_group": "P-1", "property": "Seebeck coefficient against doping and temperature", "of": {"carriers": "holes"}, "method": {"name": "Boltzmann equation at a constant relaxation time, on HSE06's bands with spin–orbit coupling, as our own script fitted them to its levels and r²SCAN's", "program": "The DFT code and BoltzTraP2 26.3.1", "known_error": "In our only tests with gaps over 1 eV in r²SCAN, on three oxides and TiCoSb, whose gaps reach 2.2 eV, it fell short of all 14 measured coefficients, typically by a third."}, "notes": ["BoltzTraP2 interpolated the bands from 164 k-points that symmetry leaves distinct, and misses further points near the edges by about 4 meV.", "Each mass is that of one parabolic band with as many holes and the same conductivity or Seebeck coefficient.", "The values without an axis are for grains of all orientations side by side. In so low a symmetry the axes are the conductivity's principal ones, which are found anew at each doping and temperature.", "While one sign of carrier conducts, the coefficient depends on how the relaxation time changes with energy, and not on its length. The second set of values has scattering in proportion to the density of states, which in doped crystals missed measurements by more, nearly always falling short, and sometimes had the wrong sign.", "The highest power factor is sought among the dopings of 10¹⁷ to 10²¹ per cm³ that give the coefficient the carriers' own sign, and leave the Fermi level within 0.5 eV of the gap.", "Doping only moves the Fermi level in the static crystal's bands, which is crude at 10²¹ per cm³. Phonon drag and polarons are left out, and whether the crystal can be so doped or so heated isn't calculated.", "The remaining notes are on the crystal's structure and ground state.", "r²SCAN puts Cu's and Ag's filled d levels too high, so such a compound's gap is typically 0.8 to 1.5 eV too narrow, and can close."], "structure": {"cell": {"a": 7.303, "b": 7.401, "c": 9.671, "alpha": 95.39, "beta": 93.33, "gamma": 119.51}, "sites": [["Ag", "2i", 0.0106, 0.3239, 0.1489], ["Ag", "2i", 0.2302, 0.2207, 0.4883], ["Te", "2i", -0.0041, 0.181, 0.8285], ["Te", "2i", 0.2247, 0.7145, 0.4985], ["Te", "2i", 0.4862, 0.6876, 0.8102], ["Te", "2i", 0.4892, 0.1921, 0.8135], ["O", "2i", 0.0592, 0.8013, 0.3625], ["O", "2i", 0.079, 0.4402, 0.3991], ["O", "2i", 0.2048, 0.1067, 0.7412], ["O", "2i", 0.2151, 0.5031, 0.8612], ["O", "2i", 0.2324, 0.1339, 0.235], ["O", "2i", 0.2297, 0.7325, 0.123], ["O", "2i", 0.3866, 0.8908, 0.7995], ["O", "2i", 0.3923, 0.1825, 0.9971], ["O", "2i", 0.3938, 0.5932, 0.6152], ["O", "2i", 0.4109, 0.5079, 0.1687], ["O", "2i", 0.4656, 0.8118, 0.3811]], "relaxed_in": "r²SCAN", "starting_structure": "a calculated one from the Materials Project"}, "values": {"net_doping_per_cm3": [1e+18, 1e+19, 1e+20, 1e+21], "seebeck_coefficient_microvolt_per_K": {"300 K": [691, 493, 297, 117], "600 K": [757, 559, 361, 164], "900 K": [788, 589, 391, 192]}, "seebeck_coefficient_with_scattering_by_density_of_states_microvolt_per_K": {"300 K": [626, 428, 236, 82], "600 K": [724, 525, 328, 142], "900 K": [766, 567, 369, 174]}, "seebeck_coefficient_by_axis_microvolt_per_K": {"best conducting": {"300 K": [695, 497, 303, 124], "600 K": [758, 560, 361, 160], "900 K": [784, 586, 387, 187]}, "second": {"300 K": [680, 482, 284, 96], "600 K": [740, 542, 344, 180], "900 K": [801, 603, 404, 204]}, "third": {"300 K": [698, 500, 304, 128], "600 K": [774, 576, 378, 152], "900 K": [778, 580, 382, 184]}}, "conductivity_over_relaxation_time_1e18_per_ohm_m_s": {"300 K": [0.006, 0.059, 0.57, 4.5], "600 K": [0.0039, 0.038, 0.38, 3.3], "900 K": [0.0028, 0.028, 0.28, 2.5]}, "conductivity_over_relaxation_time_by_axis_1e18_per_ohm_m_s": {"best conducting": {"300 K": [0.0077, 0.077, 0.75, 6.4], "600 K": [0.0052, 0.052, 0.51, 4.5], "900 K": [0.0038, 0.038, 0.37, 3.4]}, "second": {"300 K": [0.0059, 0.059, 0.56, 4.0], "600 K": [0.0033, 0.033, 0.32, 2.8], "900 K": [0.0024, 0.024, 0.24, 2.2]}, "third": {"300 K": [0.0043, 0.042, 0.41, 3.2], "600 K": [0.003, 0.03, 0.3, 2.6], "900 K": [0.0023, 0.023, 0.22, 2.0]}}, "fermi_level_below_the_valence_band_top_eV": {"300 K": [-0.15, -0.09, -0.03, 0.05], "600 K": [-0.36, -0.24, -0.12, 0.01], "900 K": [-0.59, -0.41, -0.23, -0.04]}, "conductivity_mass_in_electron_masses": {"300 K": [4.7, 4.7, 4.9, 6.2], "600 K": [7.3, 7.3, 7.4, 8.5], "900 K": [10, 10, 10, 11]}, "seebeck_mass_in_electron_masses": {"300 K": [4.6, 4.6, 4.6, 4.4], "600 K": [3.9, 3.9, 3.8, 3.5], "900 K": [3.2, 3.2, 3.2, 3.0]}, "highest_power_factor_over_relaxation_time_1e10_W_per_m_K2_s": {"300 K": 7.2, "600 K": 9.1, "900 K": 9.2}, "doping_at_that_power_factor_per_cm3": {"300 K": 5e+20, "600 K": 7e+20, "900 K": 1e+21}, "seebeck_coefficient_at_that_power_factor_microvolt_per_K": {"300 K": 174, "600 K": 193, "900 K": 195}, "gap_of_these_bands_eV": 2.78}, "ground_state": {"method": "r²SCAN", "program": "dft", "energy_above_hull_meV_per_atom": 0, "magnetic_order": "none"}, "notes_on_the_results": {"notes": ["The bands are r²SCAN's, corrected by a fit to HSE06's own levels at 49 k-points. Near the edges the fit misses a point that is left out of it by about 20 meV, on average.", "The bands have a gap of 2.78 eV, against a gap of 1.82 eV in r²SCAN with spin–orbit coupling.", "Within 0.3 eV of their top, the valence bands have maxima at a point near k = (0.22, 0.35, 0.35) (2 valleys), at a point near k = (0.22, 0.32, −0.31) (2 valleys, 0.08 eV lower), at the zone-boundary point k = (0.5, 0, −0.5) (one valley, 0.17 eV lower), at a point near k = (−0.52, 0.13, 0.1) (2 valleys, 0.25 eV lower) and further off at other points. Here k is in the reciprocal axes of the conventional cell. Near the valence band's top the fit misses one of HSE06's own levels by 91 meV, so a valley there may be only the fit's, and the holes' masses and coefficients may be well off. Valleys with a barrier of under 15 meV between them count as one."]}, "run_times": {"this_property": ["r²SCAN+SOC single point with band energies, 7 runs (34 atoms, 24 k-points): from 42 s (bands at 7 k-points) to 2.2 min (bands at 46 k-points) on 16 vCPUs (Intel Xeon), summing to 11 min.", "Gaussian-process model of a hybrid's correction to the bands, 4 runs: 1 to 3 s each on 4 vCPUs (AMD EPYC), summing to 8 s.", "HSE06+SOC single point with band energies, 7 runs (34 atoms, 12 k-points, bands at 6 k-points, light settings): 3.3 to 4.0 min each on 32 vCPUs (Intel Xeon), summing to 25 min.", "BoltzTraP2, band interpolation and Boltzmann transport (34 atoms, 20 bands, 164 irreducible k-points): 6 s on 4 vCPUs (AMD EPYC).", "BoltzTraP2, band interpolation and search for valleys (34 atoms, 20 bands, 164 irreducible k-points): 2 s on 4 vCPUs (AMD EPYC).", "Together these used 16 vCPU-hours."]}}